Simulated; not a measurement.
{"formula": "Hf2Nb3P2", "space_group": "C2/m", "property": "relaxed structure and formation energy", "method": {"name": "r²SCAN", "program": "dft", "known_error": "On compounds other than oxides and halides in our tests, it missed measured formation enthalpies by 0.06 eV per atom and volumes by 1.6% on average. Its competing phases and elements may have used any of our builds. Put on one zero, their energies agreed within 0.13 meV per atom in nine of ten, but about one magnetic run in fifty ended in another state."}, "notes": ["A learned potential took the relaxation's first steps, and DFT finished it. No distortion of lower symmetry was looked for, except any that an order of spins or orbitals brings, so the crystal may be unstable against one.", "The values with spin–orbit coupling rest on a further run, with no atom moved. All the others leave it out.", "The hull is built from a list of measured and predicted phases of these elements, in the same method. Most of those were relaxed by a learned potential and then loosely by DFT, which in a few left the potential's cell as it was.", "In our tests the cohesive energies of 22 transition metals missed by 0.4 eV per atom on average, and a compound carries its elements' errors in proportion.", "The states at the Fermi level are averaged over about 0.1 eV.", "A label such as Nb1 counts that element's sites, in the structure's order.", "Our list of phases has no other structure of this formula, so none was compared."], "structure": {"cell": {"a": 9.94, "b": 3.56, "c": 7.413, "beta": 112.26}, "sites": [["Hf", "4i", 0.3642, 0, 0.1956], ["Nb", "2a", 0, 0, 0], ["Nb", "4i", 0.1285, 0, 0.4396], ["P", "4i", 0.3341, 0, 0.7834]], "relaxed_in": "r²SCAN", "before_relaxation": {"source": "a calculated one from the Alexandria database", "space_group": "C2/m", "cell": {"a": 9.957, "b": 3.571, "c": 7.451, "beta": 112.3}, "sites": [["Hf", "4i", 0.3639, 0, 0.1966], ["Nb", "2a", 0, 0, 0], ["Nb", "4i", 0.1272, 0, 0.4398], ["P", "4i", 0.3343, 0, 0.7826]]}}, "values": {"formation_energy_eV_per_atom": -0.867, "energy_above_hull_meV_per_atom": 100, "cohesive_energy_eV_per_atom": 6.41, "band_gap_eV": 0.0, "states_at_fermi_level_per_eV_per_atom": 0.45, "unenhanced_sommerfeld_coefficient_mJ_per_K2_per_mol_of_atoms": 1.05, "density_g_per_cm3": 9.54, "volume_Å3_per_atom": 17.34, "magnetic_order": "none", "formation_energy_with_spin_orbit_eV_per_atom": -0.869, "band_gap_with_spin_orbit_eV": 0.0, "states_at_fermi_level_with_spin_orbit_per_eV_per_atom": 0.45, "dimensions_of_bonding": 3, "is_polar": false, "nearest_neighbours_Å": {"Nb–P": 2.54, "Hf–P": 2.7}, "neighbours": {"Hf": "4 P (2 at 2.70, 1 at 2.94 and 1 at 2.96 Å), 8 Nb at 2.93 to 3.46 Å and 4 Hf (2 at 3.43 and 2 at 3.56 Å)", "Nb1": "4 P at 2.54 Å, 6 Hf (4 at 2.93 and 2 at 3.35 Å) and 4 Nb (2 at 3.02 and 2 at 3.56 Å)", "Nb2": "3 P (2 at 2.55 and 1 at 2.59 Å), 6 Nb (4 at 2.86 to 3.02 and 2 at 3.56 Å) and 5 Hf (2 at 3.12, 2 at 3.22 and 1 at 3.46 Å)", "P": "5 Nb (2 at 2.54, 2 at 2.55 and 1 at 2.59 Å) and 4 Hf (2 at 2.70, 1 at 2.94 and 1 at 2.96 Å)"}, "lowest_mixture_of_other_formulas": [{"formula": "HfNbP", "space_group": "Pnma", "share_of_atoms": 0.857, "formation_energy_eV_per_atom": -1.129, "structure_is_from": "the Materials Project"}, {"formula": "Nb", "share_of_atoms": 0.143}], "energy_above_that_mixture_meV_per_atom": 100}, "notes_on_the_results": {"notes": ["Through its 4 P, Hf shares edges with 3 Hf and 4 Nb, and corners with 6 Hf (Hf–P–Hf 82 to 138°) and 12 Nb. Through its 4 P, Nb1 shares edges with 6 Hf and 4 Nb, and corners with 4 Hf and 8 Nb (Nb–P–Nb 133 to 135°). Through its 3 P, Nb2 shares edges with 1 Hf and 3 Nb, and corners with 10 Hf and 6 Nb (Nb–P–Nb 89 to 135°).", "The formation energy is relative to hcp Hf, bcc Nb and black P (measured enthalpies usually start from red P or else from white P, which lies higher).", "No lower state came from starting with parallel spins."]}, "run_times": {"relaxation_and_ground_state": ["The learned potential PET-MAD, first guess at the structure, which DFT may not use (7 atoms): 13 s on 4 vCPUs (AMD EPYC).", "r²SCAN single point, 4 runs (7 atoms): from 8 s (288 k-points, light settings) to 21 s (288 k-points, spin-polarised, light settings) on 4 vCPUs, summing to 52 s.", "r²SCAN single point (7 atoms, 735 k-points): 6 s on 16 vCPUs (AMD EPYC).", "r²SCAN relaxation (7 atoms, 375 k-points, 6 steps): 9 s on 16 vCPUs (AMD EPYC).", "r²SCAN single point with band energies (7 atoms, 432 k-points, bands at 482 k-points): 9 s on 16 vCPUs (AMD EPYC).", "r²SCAN single point with density of states (7 atoms, 180 k-points, 1,440-point k-mesh for the density of states): 7 s on 16 vCPUs (AMD EPYC).", "r²SCAN+SOC single point with density of states (7 atoms, 180 k-points, 1,440-point k-mesh for the density of states): 21 s on 16 vCPUs (AMD EPYC).", "Together these used 18 vCPU-minutes."]}}